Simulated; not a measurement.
{"formula": "Li2BaIrBr8", "space_group": "P2/m", "property": "relaxed structure and formation energy", "method": {"name": "r²SCAN+rVV10", "program": "Our DFT code, and our DFT code for spin–orbit coupling, in r²SCAN's locally collinear form", "known_error": "On layered crystals in our tests, it missed measured formation enthalpies by 0.08 eV per atom and volumes by 1.9% on average. Its competing phases and elements may have used any of our builds. Put on one zero, their energies agreed within 0.13 meV per atom in nine of ten, but about one magnetic run in fifty ended in another state."}, "notes": ["A learned potential took the relaxation's first steps, and DFT finished it. No distortion of lower symmetry was looked for, except any that an order of spins or orbitals brings, so the crystal may be unstable against one.", "The values with spin–orbit coupling rest on a further run, with no atom moved and the spins started along c. All the others leave it out. In our tests on six compounds, our DFT code and VASP differed by 0.01 eV per atom on average in the coupling's effect on the formation energy.", "The hull is built from a list of measured and predicted phases of these elements, in the same method. Most of those were relaxed by a learned potential and then loosely by DFT, which in a few left the potential's cell as it was.", "In our tests the cohesive energies of 22 transition metals missed by 0.4 eV per atom on average, and a compound carries its elements' errors in proportion.", "A label such as Br1 counts that element's sites, in the structure's order.", "The formation energy is relative to bcc Li, bcc Ba, fcc Ir and solid Br₂.", "Our list of phases has no other structure of this formula, so none was compared.", "Its two gaps alone don't show whether spin–orbit coupling has inverted the bands.", "Without a U, r²SCAN+rVV10 can turn an insulating oxide or halide with moments into a metal.", "The magnetic orders were compared without spin–orbit coupling, which is strong on Ir, and can change which is lowest.", "r²SCAN+rVV10 can give a metal moments that are too large, or that the real one lacks, and can choose the wrong order."], "caution": "Some of these results are doubtful; see the notes after them.", "values": {"formation_energy_eV_per_atom": -1.264, "energy_above_hull_meV_per_atom": 83, "cohesive_energy_eV_per_atom": 3.34, "band_gap_eV": 0.0, "states_at_fermi_level_per_eV_per_atom": 0.21, "unenhanced_sommerfeld_coefficient_mJ_per_K2_per_mol_of_atoms": 0.48, "density_g_per_cm3": 4.91, "volume_Å3_per_atom": 27.71, "magnetic_order": "antiferromagnetic", "kind_of_order_is_decided_in_this_method": true, "net_moment_μB_per_formula_unit": 0.0, "formation_energy_with_spin_orbit_eV_per_atom": -1.274, "band_gap_with_spin_orbit_eV": 0.22, "dimensions_of_bonding": 2, "is_polar": false, "nearest_neighbours_Å": {"Ir–Br": 2.44, "Li–Br": 2.69, "Ba–Br": 3.2}, "neighbours": {"Li": "6 Br (2 at 2.69, 2 at 2.72 and 2 at 2.99 Å)", "Ba": "10 Br (2 at 3.20, 4 at 3.22 and 4 at 4.13 Å) and 4 Li at 3.84 Å", "Ir": "6 Br (2 at 2.44 and 4 at 2.50 Å) [IrBr₆ octahedron]", "Br1": "2 Li at 2.72 Å (98° apart) and 3 Ba (1 at 3.20 and 2 at 4.13 Å)", "Br2": "1 Ir at 2.44 Å and 2 Li at 2.99 Å", "Br3": "1 Ir at 2.50 Å, 1 Li at 2.69 Å and 1 Ba at 3.22 Å"}, "lowest_mixture_of_other_formulas": [{"formula": "IrBr3", "space_group": "C2/m", "share_of_atoms": 0.333, "formation_energy_eV_per_atom": -0.386, "structure_is_from": "the Materials Project"}, {"formula": "LiBr", "space_group": "Fm-3m", "share_of_atoms": 0.333, "formation_energy_eV_per_atom": -1.736, "structure_is_from": "the Materials Project"}, {"formula": "BaBr2", "space_group": "Pnma", "share_of_atoms": 0.25, "formation_energy_eV_per_atom": -2.556, "structure_is_from": "the Materials Project"}, {"formula": "Br2", "share_of_atoms": 0.083}], "energy_above_that_mixture_meV_per_atom": 83}, "structure": {"cell": {"a": 6.18, "b": 8.857, "c": 6.479, "beta": 110.33}, "sites": [["Li", "2i", 0, 0.2321, 0], ["Ba", "1c", 0, 0, 0.5], ["Ir", "1f", 0, 0.5, 0.5], ["Br", "2m", 0.2933, 0, 0.1782], ["Br", "2n", 0.2352, 0.5, 0.2652], ["Br", "4o", 0.2489, 0.3032, 0.7449]], "relaxed_in": "r²SCAN+rVV10", "before_relaxation": {"source": "a calculated one from the Alexandria database", "space_group": "P2/m", "cell": {"a": 6.595, "b": 8.899, "c": 6.762, "beta": 108.87}, "sites": [["Li", "2i", 0, 0.2152, 0], ["Ba", "1c", 0, 0, 0.5], ["Ir", "1f", 0, 0.5, 0.5], ["Br", "2m", 0.2724, 0, 0.1825], ["Br", "2n", 0.2521, 0.5, 0.3012], ["Br", "4o", 0.22, 0.3042, 0.7499]]}}, "notes_on_the_results": {"notes": ["The states at the Fermi level are averaged over about 0.1 eV. Its bands overlap so little that this average may be what gives it most of them, so they and the Sommerfeld coefficient are only rough.", "Through its 6 Br, Li shares faces with 2 Ba, edges with 2 Li and 2 Ir, and corners with 2 Ba. Through its 10 Br, Ba shares faces with 4 Li, edges with 6 Ba and 2 Ir, and corners with 4 Li. Through its 6 Br, Ir shares edges with 4 Li and 2 Ba.", "The strongest bonds, judged by their lengths, form layers, and the shortest contact between those is Br–Br at 3.61 Å.", "Any gap is under 0.05 eV, as the valence and conduction bands touch or nearly do. They are at most 0.04 eV apart.", "Spin–orbit coupling takes its largest spin moment from 0.40 to 0.05 μB.", "The run with the coupling has a gap of 0.22 eV, and the ground state has none without it, where one under 0.05 eV counts as none. The spins' common axis was held where it started, and another may be lower in energy.", "With spin–orbit coupling, Ir's spin density can point many ways within each atom, and r²SCAN has no unique form for that. The run with it takes the locally collinear form, which follows the spin's direction at each point. The gap and Ir's spin can depend strongly on that choice, and on the code. The projected form, which is our DFT code's default and takes only the spin along one axis, tends to give narrower gaps, and the multicollinear form wider ones. None is known to be the most accurate. We haven't tested this form's energies or densities of states against another code."]}, "run_times": {"relaxation_and_ground_state": ["The learned potential PET-MAD, first guess at the structure, which DFT may not use (12 atoms): 14 s on 4 vCPUs (AMD EPYC).", "Our DFT code, r²SCAN+rVV10 single point, 2 runs (12 atoms): 17 s (90 k-points, light settings) and 29 s (32 k-points, spin-polarised) on 4 vCPUs (Intel Xeon).", "Our DFT code, r²SCAN+rVV10 single point, 19 runs (spin-polarised, light settings): from 11 s (12 atoms, 72 k-points) to 40 s (24 atoms, 48 k-points) on 16 vCPUs (Intel Xeon), summing to 6.3 min.", "Our DFT code, r²SCAN+rVV10 relaxation, 7 runs (spin-polarised): from 43 s (12 atoms, 264 k-points, 2 steps) to 1.7 min (12 atoms, 120 k-points, 10 steps) on 16 vCPUs, summing to 8.1 min.", "Our DFT code, r²SCAN+rVV10 single point with band energies, 3 runs (24 atoms, 200 k-points, spin-polarised): from 58 s (bands at 17 k-points) to 94 s (bands at 22 k-points) on 16 vCPUs (Intel Xeon), summing to 3.6 min.", "Our DFT code, r²SCAN+rVV10 single point with band energies (24 atoms, 36 k-points, bands at 12 k-points, with the density of states on a finer mesh, spin-polarised): 42 s on 16 vCPUs (Intel Xeon).", "Our DFT code, r²SCAN+rVV10+SOC single point with band energies (24 atoms, 36 k-points, bands at 12 k-points, with a search for the band edges over many further k-points, with the density of states on a finer mesh): 5.9 min on 16 vCPUs (Intel Xeon).", "Together these used 6.7 vCPU-hours."]}}